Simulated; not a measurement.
{"formula": "ScRuPdGa", "space_group": "F-43m", "property": "plasma frequency and Fermi velocity", "method": {"name": "r²SCAN", "program": "The DFT code and BoltzTraP2 26.3.1", "known_error": "In our tests on 28 metals, its plasma frequencies missed the measured ones by 13% in the median and were mostly too high, most of all in the magnets Fe and FeSn, at 1.7 and 2.6 times the measured."}, "notes": ["BoltzTraP2 interpolated the bands from 286 irreducible k-points. The sums over the Fermi surface are at 300 K, without spin–orbit coupling. The plasma frequency is Drude's, unscreened. All electrons are taken to have one mean free path λ, which isn't calculated. Correlations that make electrons heavier are left out."], "structure": {"cell": {"a": 6.231}, "sites": [["Sc", "4a", 0, 0, 0], ["Ru", "4c", 0.25, 0.25, 0.25], ["Pd", "4d", 0.75, 0.75, 0.75], ["Ga", "4b", 0.5, 0.5, 0.5]], "relaxed_in": "r²SCAN", "starting_structure": "a calculated one from the Open Quantum Materials Database"}, "values": {"plasma_frequency_eV": 2.93, "rms_fermi_velocity_1e5_m_per_s": 4.95, "resistivity_times_mean_free_path_1e-16_ohm_m2": 32.0}, "ground_state": {"method": "r²SCAN", "program": "dft", "energy_above_hull_meV_per_atom": 0, "magnetic_order": "none"}, "notes_on_the_results": {"notes": ["On their own k-mesh, these sums have 0.20 states per eV and atom at the Fermi level."]}, "run_times": {"this_property": ["r²SCAN single point with band energies, 5 runs (4 atoms, 9×9×9 k-mesh): from 6 s (bands at 56 k-points) to 20 s (bands at 286 k-points) on 4 vCPUs (AMD EPYC), summing to 70 s.", "BoltzTraP2, band interpolation and Boltzmann transport, 3 runs (4 atoms, 5 bands): from 8 s (286 irreducible k-points) to 9 s (120 irreducible k-points) on 4 vCPUs (Intel Xeon), summing to 26 s.", "Together these used 6.4 vCPU-minutes."]}}